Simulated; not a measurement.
{"formula": "Ba2PtP3", "space_group": "P2_1/c", "property": "relaxed structure and formation energy", "method": {"name": "r²SCAN+rVV10", "program": "dft"}, "notes": ["A learned potential took the relaxation's first steps, and DFT finished it. No distortion of lower symmetry was looked for, except any that an order of spins or orbitals brings, so the crystal may be unstable against one.", "The values with spin–orbit coupling rest on a further run, with no atom moved. All the others leave it out.", "The hull is built from a list of measured and predicted phases of these elements, in the same method. Most of those were relaxed by a learned potential and then loosely by DFT, which in a few left the potential's cell as it was.", "In our tests the cohesive energies of 22 transition metals missed by 0.4 eV per atom on average, and a compound carries its elements' errors in proportion.", "The states at the Fermi level are averaged over about 0.1 eV.", "A label such as Ba1 counts that element's sites, in the structure's order.", "The formation energy is relative to bcc Ba, fcc Pt and black P (measured enthalpies usually start from red P or else from white P, which lies higher).", "Our list of phases has no other structure of this formula, so none was compared."], "values": {"formation_energy_eV_per_atom": -1.141, "energy_above_hull_meV_per_atom": 13, "cohesive_energy_eV_per_atom": 4.68, "band_gap_eV": 0.0, "states_at_fermi_level_per_eV_per_atom": 0.43, "unenhanced_sommerfeld_coefficient_mJ_per_K2_per_mol_of_atoms": 1.02, "density_g_per_cm3": 6.26, "volume_Å3_per_atom": 24.87, "magnetic_order": "none", "formation_energy_with_spin_orbit_eV_per_atom": -1.133, "band_gap_with_spin_orbit_eV": 0.0, "states_at_fermi_level_with_spin_orbit_per_eV_per_atom": 0.42, "dimensions_of_bonding": 3, "is_polar": false, "nearest_neighbours_Å": {"P–P": 2.17, "Pt–P": 2.31, "Ba–P": 3.28}, "neighbours": {"Ba1": "9 P at 3.28 to 3.68 Å and 3 Pt (1 at 3.38, 1 at 3.45 and 1 at 3.57 Å)", "Ba2": "9 P at 3.29 to 3.61 Å and 3 Pt (1 at 3.36, 1 at 3.45 and 1 at 3.54 Å)", "Pt": "3 P (1 at 2.31, 1 at 2.35 and 1 at 2.36 Å) [PtP₃ trigonal plane]", "P1": "1 P at 2.17 Å, 1 Pt at 2.35 Å (P–P–Pt 129°) and 6 Ba at 3.29 to 3.54 Å", "P2": "2 P at 2.17 and 2.26 Å (122° apart) and 6 Ba at 3.28 to 3.61 Å", "P3": "1 P at 2.26 Å, 2 Pt at 2.31 and 2.36 Å and 6 Ba at 3.34 to 3.68 Å"}, "lowest_mixture_of_other_formulas": [{"formula": "Ba3P4", "space_group": "Fdd2", "share_of_atoms": 0.5, "formation_energy_eV_per_atom": -1.186, "structure_is_from": "the Materials Project"}, {"formula": "BaPtP", "space_group": "P2_13", "share_of_atoms": 0.357, "formation_energy_eV_per_atom": -1.254, "structure_is_from": "the Materials Project"}, {"formula": "PtP2", "space_group": "Pa-3", "share_of_atoms": 0.143, "formation_energy_eV_per_atom": -0.797, "structure_is_from": "the Materials Project"}], "energy_above_that_mixture_meV_per_atom": 13}, "structure": {"cell": {"a": 6.476, "b": 7.157, "c": 12.878, "beta": 91.15}, "sites": [["Ba", "4e", 0.1202, 0.2459, 0.1631], ["Ba", "4e", 0.3314, 0.7481, 0.5601], ["Pt", "4e", 0.3843, 0.6031, 0.3067], ["P", "4e", 0.1862, 0.1064, 0.9036], ["P", "4e", 0.19, 0.0903, 0.404], ["P", "4e", 0.4064, 0.5752, 0.8036]], "relaxed_in": "r²SCAN+rVV10", "before_relaxation": {"source": "a guess, made by putting other elements into another crystal's structure, and relaxing or resizing it with learned potentials", "space_group": "P2_1/c", "cell": {"a": 6.548, "b": 7.118, "c": 13.039, "beta": 90.45}, "sites": [["Ba", "4e", 0.1202, 0.2477, 0.1654], ["Ba", "4e", 0.3319, 0.7452, 0.5603], ["Pt", "4e", 0.3779, 0.6037, 0.3098], ["P", "4e", 0.1834, 0.1096, 0.9059], ["P", "4e", 0.202, 0.084, 0.4015], ["P", "4e", 0.4096, 0.5724, 0.7969]]}}, "notes_on_the_results": {"notes": ["Through its 9 P, Ba1 shares faces with 8 Ba, edges with 6 Ba and 3 Pt, and corners with 6 Ba and 3 Pt. Through its 9 P, Ba2 shares faces with 7 Ba, edges with 7 Ba and 3 Pt, and corners with 6 Ba and 3 Pt. Through its 3 P, Pt shares edges with 6 Ba, and corners with 6 Ba and 2 Pt (Pt–P–Pt 126°).", "The relaxed crystal is itself among the listed phases, one built by analogy with a form of Ba₂PdP₃.", "No lower state came from starting with parallel or opposed spins."], "on_the_method": {"known_error": "On compounds with a large volume per atom in our tests, it missed measured formation enthalpies by 0.06 eV per atom and volumes by 1.7% on average. Its competing phases and elements may have used any of our builds. Put on one zero, their energies agreed within 0.13 meV per atom in nine of ten, but about one magnetic run in fifty ended in another state."}}, "run_times": {"relaxation_and_ground_state": ["The learned potential PET-MAD, first guess at the structure, which DFT may not use (24 atoms): 10 s on 4 vCPUs (Intel Xeon).", "r²SCAN+rVV10 single point, 11 runs: from 12 s (24 atoms, 18 k-points, spin-polarised) to 29 s (24 atoms, 75 k-points, spin-polarised, light settings) on 16 vCPUs, summing to 3.8 min.", "r²SCAN+rVV10 relaxation (24 atoms, 64 k-points, 7 steps): 31 s on 16 vCPUs (AMD EPYC).", "r²SCAN+rVV10 single point with band energies (24 atoms, 72 k-points, bands at 136 k-points): 36 s on 16 vCPUs (AMD EPYC).", "r²SCAN+rVV10 single point with density of states (24 atoms, 36 k-points, 288-point k-mesh for the density of states): 27 s on 16 vCPUs (AMD EPYC).", "r²SCAN+rVV10+SOC single point with density of states (24 atoms, 36 k-points, 288-point k-mesh for the density of states): 61 s on 16 vCPUs (AMD EPYC).", "Together these used 1.7 vCPU-hours."]}}